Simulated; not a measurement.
{"formula": "BiTeI", "space_group": "P3m1", "property": "piezoelectric response", "method": {"name": "r²SCAN+rVV10, from the Berry phases and stresses of strained cells, the Born charges and the vibrations at Γ, at 0 K, with the response to a field in r²SCAN", "program": "dft", "known_error": "In our tests of r²SCAN on three crystals like wurtzite, d₃₃ was 2 to 20% from the measured one, and a soft crystal's coefficients, or those whose electrons' and atoms' parts largely cancel, can be much further off."}, "notes": ["The coefficients are the independent ones of one domain, in Voigt's notation, with x along a and y in the plane of a and b. e is for a held strain, and d for a free crystal. Both change sign in the inverted crystal.", "The remaining notes are on the crystal's structure and ground state.", "The ground state's two gaps alone don't show whether spin–orbit coupling has inverted the bands.", "Without spin–orbit coupling, the gap in r²SCAN+rVV10 of a compound of Pb, Bi or Po can be far wider than the real one, as it is in PbTe and Bi₂Te₃.", "With spin–orbit coupling a gap in r²SCAN+rVV10 is usually too narrow, unless the bands are inverted, so it needn't be nearer the real one than the gap without."], "caution": "Some of these results are doubtful; see the notes after them.", "structure": {"cell": {"a": 4.357, "c": 7.012}, "sites": [["Bi", "1a", 0, 0, 0], ["Te", "1b", "1/3", "2/3", 0.2426], ["I", "1c", "2/3", "1/3", 0.7005]], "relaxed_in": "r²SCAN+rVV10", "starting_structure": "a calculated one from the Materials Project"}, "values": {"largest_longitudinal_e_C_per_m2": 0.28, "largest_longitudinal_d_pC_per_N": 15.5, "largest_shear_d_pC_per_N": 31.9, "size_of_hydrostatic_d_pC_per_N": 11.1, "largest_longitudinal_g_mV_m_per_N": 117, "largest_thickness_coupling_k2_percent": 3.2, "largest_shear_thickness_coupling_k2_percent": 2.0, "largest_clamped_film_e31f_C_per_m2": 0.46, "largest_harvesting_figure_GPa": 0.71, "e_C_per_m2": {"e15": 0.1, "e22": -0.28, "e31": -0.16, "e33": -0.25}, "d_pC_per_N": {"d15": 23.1, "d22": -11.0, "d31": -1.0, "d33": -9.2}, "elastic_constants_GPa": {"C11": 50.1, "C12": 14.6, "C13": 10.9, "C33": 25.2, "C44": 9.3, "C14": -5.0}}, "ground_state": {"method": "r²SCAN+rVV10", "program": "dft", "energy_above_hull_meV_per_atom": 0, "magnetic_order": "none"}, "notes_on_the_results": {"notes": ["The longitudinal e is largest in size along (x, y, z) = (0.00, −1.00, 0.05), at +0.28 C/m². Of that, +0.11 comes from the electrons with the atoms held, and +0.17 from the atoms' shifts, to which the vibration at 61 cm⁻¹ (66% I and 34% Bi, by kinetic energy) gives +0.51.", "A plate's most nearly longitudinal thickness vibration has a coupling k² of up to 3.2%, with the plate's normal along c. Along it, the static permittivity with the cell held is 8.6, and the stiffness against stretching is 25 GPa. A shear thickness vibration's k² is up to 2.0%, with the normal along a. Its motion is along (x, y, z) = (0.00, 0.41, 0.91), with an e of 0.21 C/m² in size and a stiffness at zero field of 7.0 GPa. The static permittivity along that normal is 34.3.", "In a film that its substrate holds in the plane, the transverse coefficient e₃₁,f, which is the charge on its faces for a stretch in the plane, is up to 0.46 C/m² in size, with the film's normal along (x, y, z) = (0.00, −0.99, 0.11). With that normal, e₃₁,f is −0.46 C/m² for a stretch along (x, y, z) = (1.00, 0.00, 0.00), against −0.13 for one across that. Of the −0.46, −0.19 comes from the electrons with the atoms held, and −0.27 from the atoms' shifts. The harvesting figure e₃₁,f²/ε is up to 0.71 GPa, with the normal along (x, y, z) = (0.00, −0.99, 0.16), where the film's relative permittivity is 33.9.", "In size, the largest longitudinal d is 15.5 pC/N, along (x, y, z) = (0.00, −0.94, 0.35). The largest voltage coefficient g of a plate with electrodes on its faces, which is d over the free crystal's permittivity, both along its normal, is 117 mV m/N, along c. The largest shear coefficient of any cut is 31.9 pC/N in size, with the field along a, and the shear in a plane that contains the field. The hydrostatic coefficient, which is the polarisation that an equal pressure on all sides gives, is 11.1 pC/N in size. For a field along the polar axis, in whichever sense gives the larger result, the least of the three principal strain coefficients is 1.0 pC/N, so the crystal swells in every direction.", "A run warned that its k-mesh is coarse for the Berry phase, since the states at two neighbouring points overlap by only 0.75. So e and the figures that follow from it may be off, by an amount that we haven't tested.", "Spin–orbit coupling more than halves the gap in r²SCAN+rVV10, so these values, which leave it out, may be far off."]}, "run_times": {"this_property": ["r²SCAN+rVV10 finite-difference Γ-point phonons with their ground state (3 atoms, 144 k-points): 51 s on 4 vCPUs (Intel Xeon Platinum 8259CL).", "r²SCAN DFPT permittivity and Born charges with their ground state (3 atoms, 144 k-points, 486-point k-mesh for the density and further k-points of its own for the field's response): 49 s on 4 vCPUs (AMD EPYC).", "r²SCAN+rVV10 single point with Berry-phase polarisation, 5 runs (3 atoms, 320 k-points): 7 to 13 s each on 4 vCPUs (AMD EPYC), summing to 55 s.", "Together these used 10 vCPU-minutes."]}}